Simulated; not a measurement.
{"formula": "BaDy2Te4", "space_group": "Pnma", "property": "orbital make-up of the electronic states", "method": {"name": "r²SCAN+rVV10, with Löwdin's projections of the states", "program": "our DFT code", "known_error": "In our tests on 61 crystals, our DFT code and VASP agreed within 0.05 eV on a centre and 1 point on a share nine times in ten, but another choice of orbitals often changes a share by 10 to 60% of itself, and typically moves a centre by 0.1 eV, or by 0.3 for an early metal's d and 0.7 for a metal's p."}, "notes": ["Our DFT code projects the states on free atoms' orbitals, made orthogonal by Löwdin's method, and our own script averages over energy, so counts and shares are approximate.", "A shell's centre is the mean energy of the middle 80% of its filled states, over all its element's atoms, and its marks are the means around their 10% and 90% points. Its count includes its share of the bonds, so a formally empty shell has one too.", "Energies are from the valence-band top, and states are counted down to −17 eV. A shell may have gaps between its marks, so its centre is a mean and needn't be a level. Weight in a distant band can pull a mark far out, and the centre too.", "The shares of the highest filled and the lowest empty state are means over any states that are degenerate with them. Those within 0.3 eV can differ, since a flatter band nearby can outweigh that state.", "The rest of the states lies in shells that aren't named, such as most elements' outer s, or in no orbital, as between the atoms. Most metals' empty p shells aren't projected on, so their neighbours' counts and shares take in part of that weight.", "The empty d shell of Ba is projected on for the shares, and not for the counts.", "The d shells of Ba and Dy are wide enough to take in part of the neighbours' states, so their weight in the filled states can be too high.", "These states are calculated without spin–orbit coupling, which would split Ba 5p and Te 5p.", "The remaining notes are on the crystal's structure and ground state.", "Dy is calculated as trivalent, with its 4f electrons held in the core, so their moment and levels are left out. Its PAW file is pslibrary's, regenerated with an added f projector that was set by agreement with VASP.", "Without spin–orbit coupling, a narrow gap in r²SCAN+rVV10 of a compound of Sb, Te, Hg or Tl can be too wide as well as too narrow.", "With spin–orbit coupling a gap in r²SCAN+rVV10 is usually too narrow, so it needn't be nearer the real one than the gap without.", "The ground state's values with spin–orbit coupling are our DFT code's without it, plus the changes that VASP finds in r²SCAN, since our DFT code can't add it with our PAW files that hold 4f electrons in the core."], "caution": "The crystal's structure or ground state is in some doubt; see the notes after the results.", "values": {"filled_shells": {"Ba 5p": {"electrons_per_atom": 6.0, "centre_eV": -13.33, "lower_mark_eV": -13.5, "upper_mark_eV": -12.9}, "Dy 5d": {"electrons_per_atom": 1.9, "centre_eV": null, "lower_mark_eV": null, "upper_mark_eV": -1.2}, "Te 5s": {"electrons_per_atom": 1.7, "centre_eV": -10.4, "lower_mark_eV": -10.8, "upper_mark_eV": -9.9}, "Te 5p": {"electrons_per_atom": 4.8, "centre_eV": -2.01, "lower_mark_eV": -3.3, "upper_mark_eV": -0.9}}, "shares_within_0.3_eV_of_the_valence_band_top_percent": {"Te 5p": 92, "Dy 5d": 5, "Ba 5d": 1, "the rest": 2}, "shares_within_0.3_eV_of_the_conduction_band_bottom_percent": {"Dy 5d": 59, "Ba 5d": 27, "Te 5p": 5, "the rest": 8}, "shares_of_the_highest_filled_state_percent": {"Te 5p": 94, "Dy 5d": 3, "the rest": 2}, "shares_of_the_lowest_empty_state_percent": {"Dy 5d": 60, "Ba 5d": 29, "Te 5p": 2, "the rest": 9}}, "structure": {"cell": {"a": 13.686, "b": 4.445, "c": 16.159}, "sites": [["Ba", "4c", 0.2385, 0.25, 0.1697], ["Dy", "4c", 0.059, 0.25, 0.3907], ["Dy", "4c", 0.0813, 0.25, 0.9036], ["Te", "4c", 0.0911, 0.25, 0.5765], ["Te", "4c", 0.2955, 0.25, 0.8395], ["Te", "4c", 0.3725, 0.25, 0.529], ["Te", "4c", 0.4727, 0.25, 0.284]], "relaxed_in": "r²SCAN+rVV10", "starting_structure": "a measured one from the Crystallography Open Database"}, "ground_state": {"method": "r²SCAN+rVV10", "program": "our DFT code", "energy_above_hull_meV_per_atom": 0, "magnetic_order_without_4f_moments": "none"}, "notes_on_the_results": {"notes": ["Part of Dy 5d lies far down, among the s bands, which pull its lower mark down to −9.3 eV, and can pull its centre too, which comes out at −2.80 eV, so neither is given as a value.", "The highest energy at which Ba 5p holds most of the states is −13.16 eV, and the next band begins 1.85 eV above that.", "The remaining notes are on the crystal's structure and ground state.", "The ground state's band edges weren't searched for again with spin–orbit coupling, so its gap with that may be too wide."]}, "run_times": {"this_property": ["Our DFT code, r²SCAN+rVV10 single point with density of states, 2 runs (28 atoms, 54 k-points, 208-point k-mesh for the density of states): 3.2 to 4.5 min each on 16 vCPUs.", "Of these, the runs added for the analysis of the shells (methods run: r²SCAN+rVV10) used 71 vCPU-minutes.", "Of these, the runs added for the analysis of the band edges (methods run: r²SCAN+rVV10) used 52 vCPU-minutes.", "A calculation may also rest on runs that weren't added for it."]}}